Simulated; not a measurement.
{"formula": "YRhAl", "space_group": "Pnma", "property": "phonon-limited electrical resistivity", "method": {"name": "Harmonic phonons and their coupling to the electrons by linear response in r²SCAN, without spin–orbit coupling, and then the Boltzmann equation, whose result our own script scales to the converged plasma energy", "program": "dft", "known_error": "In our tests it gave 0.35 to 1.6 times the measured resistivities of 37 compounds, and typically 0.85 times."}, "notes": ["The mesh of phonons stands for a supercell 12 Å wide. The electrons' smearing of 0.4 eV, with which the phonons were calculated, can hide a weak charge-density wave. For the sums over the Fermi surface, the phonons and their coupling were interpolated onto a much denser mesh.", "The resistivity that is given without an axis is the inverse of the conductivity's mean over directions, the mean free path is a mean too, and the plasma energy a root mean square.", "The mean free path isn't scaled to the converged plasma energy, and its convergence with the mesh for the Fermi surface wasn't checked. With an eighth of the points on the mesh for the Fermi surface, the resistivity comes out within 1%, and the wire's differs by under 1%. The full mesh's density of states is within 3% of the converged one. The phonons' own mesh wasn't refined. At q = (0, 0, 0.5), q = (0, 0.5, 0.5), q = (0.5, 0, 0.5) and q = (0.5, 0.5, 0.5) in the reciprocal axes of the cell that is given, where a distortion would double the primitive cell, the phonons are merely interpolated, so an instability there could be missed.", "In our tests on 20 superconductors, λ in r²SCAN was typically 1.5 times the value inferred from experiment."], "caution": "Some of these results are doubtful; see the notes after them.", "values": {"resistivity_300K_microohm_cm": 45, "resistivity_by_axis_300K_microohm_cm": {"a": 40, "b": 29, "c": 140}, "resistivity_rise_300K_percent_per_K": 0.36, "resistivity_77K_microohm_cm": 8.0, "resistivity_of_8nm_wire_along_best_of_three_axes_300K_microohm_cm": 38, "current_weighted_mean_free_path_300K_nm": 4.3, "drude_lifetime_300K_fs": 8.0, "electronic_thermal_conductivity_by_wiedemann_franz_300K_W_per_m_K": 16, "plasma_energy_eV": 3.7, "plasma_energy_by_axis_eV": {"a": 3.8, "b": 4.6, "c": 2.1}, "root_mean_square_fermi_speed_1e6_m_per_s": 0.41, "states_of_both_spins_at_fermi_level_per_eV_per_atom": 0.6, "electron_phonon_coupling_lambda": 0.54, "transport_electron_phonon_coupling": 0.54, "phonon_energy_below_which_half_of_the_transport_coupling_lies_meV": 14, "phonon_energy_below_which_half_of_the_resistivity_at_77K_lies_meV": 12}, "structure": {"cell": {"a": 6.853, "b": 4.214, "c": 7.92}, "sites": [["Y", "4c", 0.0353, 0.25, 0.1802], ["Rh", "4c", 0.2675, 0.25, 0.8802], ["Al", "4c", 0.1366, 0.25, 0.5602]], "relaxed_in": "r²SCAN", "starting_structure": "a calculated one from the Alexandria database"}, "ground_state": {"method": "r²SCAN", "program": "dft", "energy_above_hull_meV_per_atom": 0, "magnetic_order": "none"}, "notes_on_the_results": {"notes": ["The density of states is averaged over much less than 0.1 eV, and a mean over that range differs from it.", "In μΩ cm, the resistivity is 1207 times the transport coupling, λ_tr, over the square of the plasma energy in eV, times 0.96 for how fully 300 K excites the phonons, and times 0.97 for the rest: the current favours the states that scatter least, and the bands change within kT of the Fermi level. The rise with temperature and the value at 77 K are by Ziman's formula, which at 77 K lay 10 to 80% above the full Boltzmann equation in our tests.", "The wire is a square one along b, the best of three directions at right angles, whose walls scatter every electron diffusely. Wires in other directions may differ: in our two tests on cubic metals, they gave up to 7% more in NiAl, and about twice as much in ReO₃.", "The remaining notes are on the crystal's structure and ground state.", "Learned potentials relaxed some other structures of this formula and put them higher, and DFT didn't calculate them, so one may still be lower."]}, "run_times": {"this_property": ["r²SCAN single point (12 atoms, 54 k-points): 13 s on 4 vCPUs (Intel Xeon).", "r²SCAN single point (12 atoms, 400 k-points): 9 s on 16 vCPUs (Intel Xeon).", "r²SCAN relaxation (12 atoms, 168 k-points, 4 steps): 12 s on 16 vCPUs (Intel Xeon).", "r²SCAN DFPT electron–phonon coupling with its ground state, Boltzmann resistivity and Eliashberg equations (12 atoms, 216 k-points, 8-point q-mesh, 4,096-point fine k- and q-mesh): 87 min on 60 vCPUs (Intel Xeon).", "Together these used 87 vCPU-hours."]}}